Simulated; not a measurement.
{"formula": "Rh2Ir2Pt", "space_group": "P-3m1", "property": "Bader charges", "method": {"name": "r²SCAN, with Bader's analysis of the density", "program": "our DFT code", "known_error": "In our tests on over 100 crystals, our DFT code's and VASP's mean charges of an element differed by 0.01 e in the median, and by about 0.3 e at most, in perchlorates, where our DFT code's match a calculation with all the electrons."}, "notes": ["A Bader charge is not an oxidation state: in a salt it's usually smaller, and in an alloy it also counts how the atoms share the space.", "Our own script averages the atoms' charges, and gives any maximum of the density on a bond between two like atoms of a non-metal or metalloid to those atoms.", "Electrons between the atoms, as in an electride, count as an atom's unless the density has a maximum there.", "The values leave out spin–orbit coupling."], "values": {"mean_charges_e": {"Rh": 0.12, "Ir": -0.03, "Pt": -0.17}, "mean_basin_volumes_Å3": {"Rh": 13.5, "Ir": 14.4, "Pt": 15.4}}, "structure": {"cell": {"a": 2.725, "c": 11.086}, "sites": [["Rh", "2d", "1/3", "2/3", 0.2049], ["Ir", "2d", "1/3", "2/3", 0.5997], ["Pt", "1a", 0, 0, 0]], "relaxed_in": "r²SCAN", "starting_structure": "a calculated one from the Alexandria database"}, "ground_state": {"method": "r²SCAN", "program": "our DFT code", "energy_above_hull_meV_per_atom": 52, "magnetic_order": "none"}, "run_times": {"this_property": ["Our DFT code, r²SCAN single point with Bader charges (5 atoms, 1,620 k-points): 13 s on 4 vCPUs (AMD EPYC)."]}}